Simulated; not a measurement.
{"property": "capture of carriers at a defect's level", "host": "zinc-blende GaP", "formula": "GaP", "space_group": "F-43m", "defect": "Cr on a site of Ga", "symbol": "Cr_Ga", "level": "(-1/-2)", "series": ["Capture at the levels of Cr_Ga in zinc-blende GaP", "Capture at the (-1/-2) level of Cr_Ga in zinc-blende GaP, alone and with a neighbouring defect", "Capture at the (-1/-2) level of defects on a site of Ga in zinc-blende GaP", "Capture at the (-1/-2) level of Cr on a cation's site, in several hosts"], "method": "Every value is calculated by DFT, and not measured, in our plane-wave PAW DFT code. Each is under its method's name: the screened hybrid HSE06; DD-r²SCAN, which is r²SCAN with a share of 1/ε∞ = 0.107 of unscreened exact exchange; the middle-range hybrid HISS; or plain r²SCAN, whose gap is too narrow. The cell has 216 sites, on r²SCAN's lattice, with one mean-value k-point and smooth cutoffs centred on 390 eV (HSE06 and HISS) and 480 eV (DD-r²SCAN and r²SCAN). Each charge's start came from a search of many sites, shapes and spins in r²SCAN and HSE06. HSE06 relaxed those starts. To find two states that a downhill path joins, one charge's structure is then given the other charge and relaxed. Each method relaxed both states at those spins, and followed each along the line through the minima, with closed shells kept unpolarised. Lower electronic states were searched for at both minima's structures, and not at the other points. The points take a looser SCF tolerance than the default, which moved a test's energy by under 0.2 meV. Where the carrier leaves its orbital on the defect, the difference of the two curves is extended as a straight line. Levels have Kumagai and Oba's correction (Phys. Rev. B 89, 195205), and count from that method's own band edges. The ions beyond the cell are added, as a second vibration that a point charge displaces, to the relaxation energies, Huang–Rhys factors, light, barriers and cross-sections. Cross-sections follow Alkauskas, Yan and Van de Walle (Phys. Rev. B 90, 075202), on each method's anharmonic curves. All take HSE06's electron–phonon coupling with the bands within 26 meV of the edge, uncorrected for the cell's charge, and a point charge's Sommerfeld factor at HSE06's harmonic mean mass. That analysis is by our own code. There is no spin–orbit coupling, dispersion term, vibrational entropy or narrowing of the gap by vibrations.", "lab_check": {"result": "This kind missed most of the marks that were set before it was compared with measurements. Only its levels passed. The figures are HSE06's, mostly for Si, Ge and GaN, and no gate oxide or silicon nitride was checked.", "levels": "Passed in HSE06 and DD-r²SCAN, and missed in the other two. 55 of 57 were found, and missed by 0.13 eV on average (10% of the gap), and by up to 0.67. DD-r²SCAN's missed by 0.13, HISS's by 0.18 and r²SCAN's by 0.28. Differences within a host missed by 0.14 eV, which is 90% of their mean size, though those over 0.2 eV had the right sign in 93% of pairs. The only three in oxides (Ga₂O₃ and ZnO) were all about 0.4 eV too shallow (34 to 71% of their depth). HSE06's gaps of GaN and AlN are 8% too narrow, and the other hybrids' 5 to 16% too wide. Oxides' gaps may be further off.", "relaxation_energies": "Missed. 20 were too large by 0.17 eV on average (53% of the measured mean), as an offset and not a factor, and the other hybrids' were larger still. In GaN about 0.07 eV of that comes from how the measured ones are defined. Changes within a host were good to 28%, and those over 0.1 eV had the right sign in 96% of pairs. Ten phonon energies were 37% too low, largely as they leave out the ions beyond the cell.", "light": "Missed. All 16 energies were too low, by 0.45 eV on average (17%; DD-r²SCAN's missed by 12% and HISS's by 11%) and by up to 1.3 in ZnO, though changes over 0.2 eV within a host all had the right sign. Ten widths in GaN were within 11% on average, but their order was unreliable.", "cross_sections": "Missed badly. 30 of 44 got a value. The 16 that release under three times their relaxation energy were off by a median factor of 10, and by up to 10⁵. The other 14 were off by a median factor of about 6,000, and by up to 10¹⁰ or more, nearly all too low, as were all 7 at attractive centres.", "barriers": "Missed. The cross-sections' own had a value for only 11, which missed by 0.02 eV on average, or as much as their size. Of the 16 classical barriers on the curves, 8 were under 0.1 eV, and the rest were 0.12 to 2.3 eV. So a high barrier or a small cross-section here doesn't show that the real capture is slow."}, "known_error": "A random sample, of 69 levels of 25 defects, was repeated in HSE06 in a cell about twice as large, at one k-point. In gaps over 2 eV the levels moved by 0.3% of the gap on average, the relaxation energies by 1.5% of their mean and the barriers by 5% of theirs. In narrower gaps those were 1.3%, 7% and 27%, the last mostly in a few cases. Cross-sections typically moved under twofold, but at worst by over 10⁵ (in Ge). By the later, fuller set of those repeats, about one in nine distances between the minima, and one in seven Huang–Rhys factors, moved by 10% or more. Searching 26 crossings in all coordinates changed their barriers by about 20% of their mean, and lowered 5 by over 0.1 eV. In a small cell, VASP's HSE06 repeated 172 sums of the two relaxation energies to 0.3% of their mean in the wider gaps, and to 0.5% in the narrower. In one more it ended in another electronic state, and was 55% higher. A barrier that rests on an extended curve is rough. Searching 47 defects again, with three times the random moves, found a state that was over 0.1 eV lower at 5 of their 154 stable charges (3%), all in oxides.", "definitions": "Q is the mass-weighted distance along the straight line from the higher charge's minimum (x = 0) to the lower's (x = 1). A charge's relaxation energy is its energy at the other's structure above its own minimum. Its phonon energy is from the cell's curvature along Q about that minimum, and its Huang–Rhys factor counts the phonons in its relaxation. A barrier on the curves is the least classical energy at which the two states meet, with the carrier at its band's edge. Tunnelling or a crossing off the line can make a real activation energy far lower, and a repulsive centre's field adds to it. Marcus's is (released − λ)²/4λ, for the mean relaxation energy λ, where the two are within twofold. A capture is inverted if it releases more than the final charge's relaxation energy. Light's energies are vertical ones, between the level and that band's edge. They're given where they lie in the gap and both charges keep the carrier on the defect, and don't show that it glows. A width is at half height, for a Gaussian. It takes one vibration along the line for all those in the cell, and so is narrower than they would give wherever soft and stiff ones both take part. A cross-section is for direct capture by many phonons alone, into one final structure, and is the coefficient over √(3kT/m), with the density-of-states mass. It leaves out capture through excited or hydrogen-like states, other vibrations, Auger capture and light, so a real one can be far larger. The carrier is taken to be in its band, though many oxides trap holes by themselves. A host's atom between the sites, with an empty site beside it, has sometimes just swung aside by about 1 Å, with its bonds whole. A small v is a vacancy.", "notes_with_values_in_HSE06_unless_they_name_another_method": ["Some of these results are doubtful; see the notes after them."], "band_gap_eV": {"HSE06": 2.26, "DD-r²SCAN": 2.35, "HISS": 2.54, "r²SCAN": 1.85}, "level_above_valence_band_eV": {"HSE06": 1.95, "DD-r²SCAN": 1.94, "HISS": 2.29, "r²SCAN": 1.61}, "distance_between_the_minima_u½Å": {"HSE06": 1.89, "DD-r²SCAN": 1.53, "HISS": 1.68, "r²SCAN": 1.57}, "longest_move_of_an_atom_Å": {"HSE06": 0.08, "DD-r²SCAN": 0.08, "HISS": 0.07, "r²SCAN": 0.08}, "part_of_each_relaxation_energy_from_ions_beyond_the_cell_eV": 0.02, "states": [{"charge": -1, "net_spin_μB": 4, "structure_in_HSE06": "One Cr lies on a 4-fold site of Ga, with 4 P at 2.39 to 2.41 Å.", "relaxation_energy_eV": {"HSE06": 0.13, "DD-r²SCAN": 0.12, "HISS": 0.13, "r²SCAN": 0.11}, "phonon_energy_meV": {"HSE06": 16, "DD-r²SCAN": 18, "HISS": 18, "r²SCAN": 17}, "Huang_Rhys_factor": {"HSE06": 7.0, "DD-r²SCAN": 5.7, "HISS": 6.3, "r²SCAN": 5.6}}, {"charge": -2, "net_spin_μB": 5, "structure_in_HSE06": "One Cr lies on a 4-fold site of Ga, with 4 P at 2.40 Å.", "relaxation_energy_eV": {"HSE06": 0.13, "DD-r²SCAN": 0.11, "HISS": 0.13, "r²SCAN": 0.11}, "phonon_energy_meV": {"HSE06": 16, "DD-r²SCAN": 18, "HISS": 18, "r²SCAN": 17}, "Huang_Rhys_factor": {"HSE06": 7.2, "DD-r²SCAN": 5.4, "HISS": 6.4, "r²SCAN": 5.5}}], "electron_capture": {"reaction": "Cr_Ga(-1) + e⁻ → Cr_Ga(-2)", "centre": "repulsive", "energy_released_eV": {"HSE06": 0.31, "DD-r²SCAN": 0.42, "HISS": 0.25, "r²SCAN": 0.24}, "barrier_on_the_curves_eV": {"HSE06": 0.06, "HISS": 0.03, "r²SCAN": 0.04}, "Marcus's_barrier_eV": {"HSE06": 0.06, "DD-r²SCAN": 0.19, "HISS": 0.03, "r²SCAN": 0.04}, "emitted_light_eV": {"HSE06": 0.18, "DD-r²SCAN": 0.3, "HISS": 0.12, "r²SCAN": 0.13}, "its_width_at_0_K_eV": {"HSE06": 0.13, "DD-r²SCAN": 0.12}, "absorbed_light_that_frees_the_carrier_eV": {"HSE06": 0.44, "DD-r²SCAN": 0.54, "HISS": 0.37, "r²SCAN": 0.35}, "direct_multiphonon_cross_section_at_300_K_cm²": {"HSE06": 9.6e-19, "DD-r²SCAN": 1.6e-20, "HISS": 1.9e-18, "r²SCAN": 1.4e-18}, "its_range_among_the_hybrids_in_decades": 2.1, "in_HSE06": {"coupling_eV_per_u½Å": 0.0018, "coupling_taken_at": "Cr_Ga(-2)", "Sommerfeld_factor_at_300_K": 0.027, "coefficient_at_300_K_cm³_per_s": 1.8e-11, "cross_section_cm²": {"150 K": 1.3e-19, "450 K": 2.4e-18}, "its_activation_energy_near_300_K_eV": 0.07}}, "hole_capture": {"reaction": "Cr_Ga(-2) + h⁺ → Cr_Ga(-1)", "centre": "attractive", "energy_released_eV": {"HSE06": 1.95, "DD-r²SCAN": 1.94, "HISS": 2.29, "r²SCAN": 1.61}, "barrier_rests_on_an_extended_curve_in": "HSE06, DD-r²SCAN, HISS and r²SCAN", "barrier_on_the_curves_eV": {"HSE06": "over 2.5", "DD-r²SCAN": "over 2.5", "HISS": "over 2.5", "r²SCAN": "over 2.5"}, "Marcus's_barrier_eV": {"HSE06": "over 2.5", "DD-r²SCAN": "over 2.5", "HISS": "over 2.5", "r²SCAN": "over 2.5"}, "emitted_light_eV": {"HSE06": 1.82, "DD-r²SCAN": 1.82, "HISS": 2.17, "r²SCAN": 1.49}, "its_width_at_0_K_eV": {"HSE06": 0.11, "DD-r²SCAN": 0.13, "r²SCAN": 0.12}, "absorbed_light_that_frees_the_carrier_eV": {"HSE06": 2.08, "DD-r²SCAN": 2.05, "HISS": 2.42, "r²SCAN": 1.72}, "doubts_on_the_cross_section": "In HSE06 the capture releases over three times its relaxation energy, where one vibration gives far too little, and other routes usually take over. An attractive centre often captures much faster through its hydrogen-like states.", "direct_multiphonon_cross_section_at_300_K_cm²": {"HSE06": "under 1e-24", "DD-r²SCAN": "under 1e-24", "HISS": "under 1e-24", "r²SCAN": "under 1e-24"}, "in_HSE06": {"coupling_eV_per_u½Å": 0.0062, "coupling_taken_at": "Cr_Ga(-1)", "Sommerfeld_factor_at_300_K": 14.0}}, "agreement_between_methods": {"the_level_lies": {"in the gap's upper half": "HSE06, DD-r²SCAN, HISS and r²SCAN"}, "the_lower_barrier_on_the_curves_is": {"the electron's": "HSE06, DD-r²SCAN, HISS and r²SCAN"}, "the_electron's_capture_is": {"inverted": "HSE06, DD-r²SCAN, HISS and r²SCAN"}, "the_hole's_capture_is": {"inverted": "HSE06, DD-r²SCAN, HISS and r²SCAN"}, "range_of_λ_among_the_hybrids_as_percent_of_its_mean": 10}, "atoms_in_HSE06": {"orbital_that_takes_the_carrier": "By Löwdin's projections at x = 0.5 and one k-point, which can make like atoms differ, it has 59% on Cr1 (mostly d) and 8% on P1 (mostly p), and 3% on the half of the atoms that is furthest from the defect.", "bonds_and_near_distances_that_change_most_Å_from_-1_to_-2": ["Ga3–P1 2.345 → 2.311", "Ga4–P1 2.345 → 2.311", "Ga1–P2 2.344 → 2.311", "Ga2–P3 2.344 → 2.311", "Ga5–P3 2.337 → 2.310", "Ga6–P2 2.337 → 2.310"], "columns": "atom | place at x = 0, in Å from the defect's middle | move to x = 1, in Å | moments at x = 0 and 1, in μB | Bader charges likewise", "nearest_atoms": ["Cr1 | 0.00 0.00 0.00 | 0.01 0.01 0.01 | 3.56 3.98 | 1.03 0.79", "P1 | 1.41 1.32 1.41 | -0.02 0.07 -0.02 | 0.03 0.09 | -1.03 -1.03", "P2 | 1.43 -1.32 -1.40 | -0.04 -0.05 0.02 | 0.04 0.09 | -1.05 -1.03", "P3 | -1.40 -1.32 1.43 | 0.02 -0.05 -0.04 | 0.04 0.09 | -1.05 -1.03", "P4 | -1.41 1.35 -1.41 | 0.04 0.03 0.04 | 0.05 0.09 | -1.06 -1.03", "Ga1 | 0.04 -2.68 -2.71 | 0.01 -0.03 0.00 | 0.01 0.03 | 0.96 0.96", "Ga2 | -2.71 -2.68 0.04 | 0.00 -0.03 0.01 | 0.01 0.03 | 0.96 0.96", "Ga3 | 0.03 2.69 2.72 | 0.02 0.03 0.00 | 0.01 0.03 | 0.96 0.96", "Ga4 | 2.72 2.69 0.03 | 0.00 0.03 0.02 | 0.01 0.03 | 0.96 0.96", "Ga5 | -0.02 -2.69 2.73 | -0.01 -0.02 -0.01 | 0.02 0.03 | 0.96 0.96", "Ga6 | 2.73 -2.69 -0.02 | -0.01 -0.02 -0.01 | 0.02 0.03 | 0.96 0.96", "Ga7 | -2.75 0.00 2.77 | 0.05 -0.03 -0.05 | 0.02 0.03 | 0.97 0.96", "Ga8 | 2.77 0.00 -2.75 | -0.05 -0.03 0.05 | 0.02 0.03 | 0.97 0.96"]}, "curves_in_HSE06": {"columns": "x | Q in u½Å | the cell's energy in eV above its own minimum, of Cr_Ga(-1) | of Cr_Ga(-2). Brackets mark a point that the curve leaves out, as one charge's electrons are changing their state there or before it, and a dash one that wasn't obtained.", "points": ["-5.00 | -9.44 | 2.592 | –", "-3.65 | -6.88 | 1.395 | (2.126)", "-2.37 | -4.48 | 0.597 | 1.179", "-1.14 | -2.16 | 0.139 | 0.483", "0.00 | 0.00 | 0.000 | 0.106", "0.25 | 0.47 | 0.007 | 0.060", "0.50 | 0.94 | 0.027 | 0.027", "0.75 | 1.42 | 0.060 | 0.007", "1.00 | 1.89 | 0.104 | 0.000", "2.14 | 4.04 | (0.321) | 0.141", "3.35 | 6.32 | – | 0.603", "4.57 | 8.63 | – | 1.401", "5.86 | 11.06 | – | 2.600"]}, "host_crystal": {"primitive_cell_Å": ["2.7260 -2.7260 0.0000", "-2.7260 0.0000 -2.7260", "2.7260 2.7260 0.0000"], "supercell_matrix": [[-3, -6, -3], [-3, 0, 3], [-3, 0, -3]], "nearest_image_Å": 16.4, "means_over_directions_in_r²SCAN": {"optical_permittivity": 9.38, "static_permittivity": 11.4, "mean_longitudinal_optical_phonon_meV": 49}, "masses_of_one_band_and_valley_in_HSE06": {"electron": {"density_of_states": 0.38, "harmonic_mean": 0.3}, "hole": {"density_of_states": 0.66, "harmonic_mean": 0.23}}}, "notes_on_the_results": {"notes_with_values_in_HSE06_unless_they_name_another_method": ["In HISS the carrier changes its orbital on the defect between the minima. The curves keep to one orbital, so barriers beyond that change are less sure.", "In this host bonds that should be equal can come out slightly unequal. "]}, "run_times": ["HSE06 relaxation and search for lower electronic states in our DFT code, 3 runs (216 atoms): 56 to 117 s each on one H100.", "HSE06 in our DFT code: both charges' relaxations, the points of both curves, and the searches for lower electronic states (216 atoms): 656 s on one H100.", "HSE06 relaxation of the perfect supercell, and band edges in the primitive cell, in our DFT code (216 atoms): 19 s on one H100.", "HSE06 electron–phonon couplings with the band edges in our DFT code (216 atoms): 535 s on one H100.", "DD-r²SCAN in our DFT code: both charges' relaxations, the points of both curves, and the searches for lower electronic states (216 atoms): 864 s on one H100.", "DD-r²SCAN relaxation of the perfect supercell, and band edges in the primitive cell, in our DFT code (216 atoms): 17 s on one H200.", "HISS in our DFT code: both charges' relaxations, the points of both curves, and the searches for lower electronic states (216 atoms): 788 s on one H100.", "HISS relaxation of the perfect supercell, and band edges in the primitive cell, in our DFT code (216 atoms): 27 s on one H100.", "r²SCAN in our DFT code: both charges' relaxations, the points of both curves, and the searches for lower electronic states (216 atoms): 5,325 s on 32 vCPUs (Intel Xeon 6975P-C).", "r²SCAN relaxation of the perfect supercell, and band edges in the primitive cell, in our DFT code (216 atoms): 124 s on 32 vCPUs (Intel Xeon)."]}